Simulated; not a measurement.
{"formula": "TcRh6Sn", "space_group": "P4/mmm", "property": "optical response and colour of a metal", "method": {"name": "r²SCAN", "program": "dft", "known_error": "In our tests on 21 metals, its reflectance near 633 nm missed the measured one by 4 percentage points in the median, but by 19 to 28 in copper, TiN and AuAl₂, and in an earlier test by 38 in VN."}, "notes": ["The spectrum is that of independent particles, without local fields or spin–orbit coupling. The free electrons' damping isn't calculated, but taken as 0.1 eV. The transitions between bands are smeared by 0.1 eV, and their lifetimes, which would smooth peaks and dips, are left out.", "A reflectance is a flat surface's at normal incidence, and the colour is that of its mirror reflection in daylight. They and ε are means over polarisations. The film is free-standing and has that mean ε, and the sunlight is AM1.5G. The sphere is far smaller than the wavelength, and a value for a range is a mean over photon energy.", "The lowest plasmon is taken as the first energy at which ε₁ rises through zero with an ε₂ under 2, or under 5 if that zero is sharp."], "structure": {"cell": {"a": 3.852, "c": 7.775}, "sites": [["Tc", "1a", 0, 0, 0], ["Rh", "1c", 0.5, 0.5, 0], ["Rh", "1d", 0.5, 0.5, 0.5], ["Rh", "4i", 0, 0.5, 0.2357], ["Sn", "1b", 0, 0, 0.5]], "relaxed_in": "r²SCAN", "starting_structure": "a guess, made by putting other elements into another crystal's structure, and relaxing or resizing it with learned potentials"}, "values": {"unscreened_plasma_energy_of_free_electrons_eV": 4.83, "least_unscreened_plasma_energy_over_polarisations_eV": 3.55, "polarisation_of_plasmon_and_onset": "across c", "lowest_plasmon_eV": null, "interband_onset_eV": null, "reflectance_percent": {"450 nm": 73, "550 nm": 72, "633 nm": 75, "650 nm": 75}, "permittivity_at_633_nm": {"ε1": -22, "ε2": 46}, "interband_ε2": {"0.5 eV": 82, "0.75 eV": 77, "1 eV": 80, "1.25 eV": 72, "1.5 eV": 70, "2 eV": 43, "3 eV": 19, "5 eV": 6.1}, "plasmonic_quality_−ε1/ε2_at_633_nm": 0.49, "colour_CIELAB": {"L*": 88, "a*": 1, "b*": 0, "C*": 1}, "sunlight_absorbed_by_an_opaque_piece_percent": 27, "daylight_through_a_10_nm_film_percent": 9, "width_of_hyperbolic_range_eV": 0.0, "absorption_of_a_small_sphere_in_water_um2_per_um3": {"400 to 700 nm": 7.4, "700 to 1350 nm": 2.0}, "mean_interband_ε2_from_800_to_2500_nm": 77}, "ground_state": {"method": "r²SCAN", "program": "dft", "energy_above_hull_meV_per_atom": 0, "magnetic_order": "none"}, "notes_on_the_results": {"notes": ["The free electrons' plasma energy is 4.83 eV (5.4 across c and 3.5 along c). The plasmon is given for light polarised across c, where the crystal conducts best. That polarisation's ε₁ first rises through zero at 0.82 eV, but with an ε₂ of 85 that is too damped to count as a plasmon. That polarisation has no plasmon up to 24 eV.", "For light polarised across c, the ε₂ of the transitions between bands is already over 1 at 0.3 eV, the lowest energy that is looked at, so no onset is given.", "At 633 nm, depending on the polarisation, it reflects 76% across c and 73% along c, a contrast of 3 points.", "The absorption of a small sphere of it in water has no strong, clear peak between 0.5 and 5 eV, but rises to 77 μm² per μm³ by 5 eV. The sphere's plasmon needs ε₁ near −3.5 and a small ε₂.", "From 1.01 eV to 1.70 eV, ε₁ is negative for one polarisation and positive for another, and that is the widest of several such stretches. But to count as hyperbolic it has to be larger in size than ε₂ in both, and no such range is 0.05 eV wide. Within that stretch it comes nearest at 1.51 eV, where ε is −14 + 72i across c and 12 + 66i along c."]}, "run_times": {"this_property": ["r²SCAN single point with independent-particle optics (8 atoms, 512 k-points, 139 bands, k·p interpolation between the k-points): 1.7 min on 4 vCPUs (Intel Xeon)."]}}